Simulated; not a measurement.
{"formula": "Li2GeF6", "space_group": "P4_2/mnm", "property": "point defect", "of": {"defect": "interstitial H"}, "method": {"name": "r²SCAN supercell at one k-point, searched from several starting structures in PBEsol, relaxed in VASP, given its energies by single points in our DFT code, corrected for its size, and set against HSE06's band edges", "program": "VASP 6.6.1 for the supercells' structures, with our DFT code for their energies, our DFT code for the band edges and the permittivity, and pydefect 0.10.1 for the correction", "known_error": "Hydrogen's levels were 0.07 eV from measured ones on average in eight semiconductors, though in wide gaps it came out deep where a shallow state is also seen; formation energies were 0.5 eV off for Schottky and Frenkel pairs, nearly all in halides, and a like calculation of neutral oxygen vacancies was 0.8 eV off. All those tests but the oxygen vacancies' had VASP's energies for the supercells, and not our DFT code's. The cells weren't relaxed again in our DFT code, which would usually change the energies only slightly. A capture's relaxation and emission peak are more sensitive to that."}, "notes": ["Charges from +1 to −1 were calculated, in a supercell of 90 atoms whose images lie 9.9 Å apart. There, at one mean-value k-point, away from Γ, VASP relaxed twelve defect structures with PBEsol, and then, with r²SCAN, the best at each charge that the defect held. A relaxation stops, often at its first step in the second functional, once it is predicted to gain under 4 meV more in the first or 8 meV in the second, and that gain is counted. One that runs out of steps may have up to 50 meV left. The size correction (after Kumagai and Oba) uses a static permittivity of 5.6 to 6.3 by axis.", "Only its likeliest places were calculated, so a lower one may have been missed. Only the nearest neighbours are listed, so longer bonds may be left out. HSE06 often makes so wide a gap too narrow, by a few tenths of an eV or, in the widest, by over 2 eV, so levels may lie further from one edge or both than is given, and one just inside the true gap may be missed. The edges' error also passes into the formation energies of charged states, and of those with a shallow or localised carrier.", "The remaining notes are on the crystal's structure and ground state.", "The gap of a halide in r²SCAN is typically 25 to 35% too narrow, by our tests."], "structure": {"cell": {"a": 4.558, "c": 8.756}, "sites": [["Li", "4e", 0, 0, 0.3384], ["Ge", "2a", 0, 0, 0], ["F", "4f", 0.2805, 0.2805, 0], ["F", "8j", 0.3096, 0.3096, 0.3493]], "relaxed_in": "r²SCAN", "starting_structure": "a calculated one from the Materials Project"}, "values": {"host_band_gap_eV": 8.81, "stable_charges": [1, -1], "transition_levels": [{"charges": "+1/-1", "above_valence_band_eV": 6.33, "below_conduction_band_eV": 2.48}], "formation_energy_with_fermi_level_at_valence_band_top_eV": {"+1": -3.23, "0": 3.26, "-1": 9.43}, "formation_energy_with_fermi_level_in_mid_gap_eV": 1.17, "growth_for_these_energies": {"favours_the_defect": "most", "chemical_potentials_from_elements_at_0_K_eV": {"H": -0.71}, "in_equilibrium_with": ["H₂ gas at 1000 K and 1 bar"]}, "capture_of_a_carrier": {"charge_before": -1, "captures": "hole", "zero_phonon_line_eV": 6.17, "relaxation_energy_eV": 3.45, "mean_phonon_energy_meV": null, "huang_rhys_factor": null, "classical_barrier_to_nonradiative_capture_eV": null, "emission_peak_if_radiative_eV": 2.72, "emission_width_at_300_K_eV": 1.23}}, "ground_state": {"method": "r²SCAN", "program": "our DFT code", "energy_above_hull_meV_per_atom": 0, "magnetic_order": "none"}, "notes_on_the_results": {"notes": ["Aligned by the mean electrostatic potential, HSE06's valence-band top lies 1.16 eV below r²SCAN's, and its conduction-band bottom 0.47 eV above r²SCAN's, whose gap is 7.19 eV with the supercell's settings. Unless it is said below, a deep level stays put while those edges move, so its depth changes by that edge's shift.", "The formation energies and levels are from single points in our DFT code with r²SCAN, at the same k-point, on the structures that VASP relaxed: the perfect cell's and the defect's at charges of +1, 0 and −1. The elements' energies are our DFT code's too, as the chemical potentials are. The structures, the spins, the orbitals that decide which states count and the relaxation that follows a capture are VASP's. So are r²SCAN's own gap and band edges above, and the energy by which the perfect crystal traps a carrier, which therefore compares only roughly with the energies here.", "The level (+1/−1) takes more than one electron at once (negative U), and there the charge 0 lies 0.16 eV higher.", "At a charge of +1, it has 2 F at 1.12 to 1.22 Å. At a charge of −1, it has 1 Ge at 1.48 Å.", "At a charge of −1 the defect can capture a hole from the valence-band top, which frees 6.17 eV. The atoms then rearrange, by 8.3 amu^½ Å in mass-weighted distance, and give 3.45 eV to phonons, so the emission peaks at 2.72 eV. Of that relaxation, 0.64 eV is the correction for the cell's size, mostly for the ions' polarisation beyond it. The motion and its forces are only those within the cell. An atom moves by 1.5 Å or more, so that distance is too long if a like site lies nearer. By the forces that set off that motion, the phonons' mean energy is 68 meV, and so the Huang–Rhys factor is 51. That makes the band 1.14 eV wide at half its height in the cold, and 1.23 eV at 300 K. The two states' parabolas cross 0.53 eV up, which is the classical barrier to capture without light. Any error in HSE06's gap passes into these energies. This capture is at the level (0/−1), 6.17 eV above the valence-band top and 2.64 eV below the conduction-band bottom. That isn't among the levels above, since the state at a charge of 0 misses being stable by 0.16 eV where it comes nearest. In that state, with one unpaired electron and 49% of the atoms' spin on one Ge, it has 1 F at 1.00 Å, and one F atom has moved 0.8 Å towards it. One pair of parabolas doesn't describe so long a move, so the phonons' energy, the Huang–Rhys factor and the barrier can't be trusted. The hole is taken from its band's edge, though by this method it first traps itself in this crystal, by 1.67 eV, which would lower the zero-phonon line by as much. In our tests in GaN, this method's emission peaks were 0.15 to 0.9 eV too low.", "H₂ is taken as no richer than at 1000 K and 1 bar, and all else is at 0 K. Steam and hydrogen's other gaseous compounds are counted only as solids at 0 K, so in a crystal that hydrogen reduces easily the true formation energy is higher. With the Fermi level less than 3.23 eV above the valence-band top its energy is below zero, so it would form until it had pushed the Fermi level back."]}, "run_times": {"this_property": ["Our DFT code, r²SCAN single point (18 atoms, 75 k-points): 6 s on 4 vCPUs (AMD EPYC).", "Our DFT code, HSE06 single point with band energies (18 atoms, 32 k-points, bands at 1 k-point): 19 s on 16 vCPUs (Intel Xeon).", "Our DFT code, r²SCAN single point with band energies (18 atoms, 128 k-points, bands at 4 k-points): 16 s on 4 vCPUs (Intel Xeon).", "Our DFT code, r²SCAN DFPT Γ-point phonons, permittivity and Born charges with their ground state (18 atoms, 75 k-points, further k-points of its own for the field's response): 36 s on 16 vCPUs (AMD EPYC).", "pydefect, finite-size charge corrections, 13 runs: 2 to 3 s each on 4 vCPUs (Intel Xeon), summing to 28 s.", "Our DFT code, r²SCAN single point, 4 runs (1 k-point): from 24 s (90 atoms) to 71 s (91 atoms, spin-polarised) on 4 vCPUs (Intel Xeon), summing to 2.9 min.", "Its runs, timed or not, include those on the perfect crystal, and any on an element, but not those behind its hull of competing phases."]}}